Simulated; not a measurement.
{"formula": "Mn2(OH)2BrCl", "space_group": "P3m1", "property": "magnetic ground state among collinear orders", "method": {"name": "r²SCAN+U+rVV10 (U = 1.7 eV on Mn)", "program": "dft", "known_error": "On oxides and halides with a U in our tests, it told rightly whether a magnet has a net moment or is an antiferromagnet in 158 of 184, missed measured ordered moments by 0.3 μB on average, and gave an order to 10 of 11 that really have none. Its competing phases and elements may have used any of our builds. Put on one zero, their energies agreed within 0.13 meV per atom in nine of ten, but about one magnetic run in fifty ended in another state."}, "notes": ["The moments are spins alone, and a site's is that within a sphere whose radius is about 0.4 of its atom's shortest bond.", "A label such as Mn1 counts that element's sites, in the structure's order.", "In our tests on oxides of divalent Mn or Ni, the gap in r²SCAN with a U was mostly too narrow, by up to 1.8 eV.", "The nearest spins form triangles, whose three spins can't all be opposed. So a non-collinear order, which this search leaves out, may be lower."], "caution": "Some of these results are doubtful; see the notes after them.", "structure": {"cell": {"a": 3.545, "c": 10.298}, "sites": [["Mn", "1a", 0, 0, 0], ["Mn", "1b", "1/3", "2/3", 0.4846], ["O", "1c", "2/3", "1/3", 0.4132], ["O", "1c", "2/3", "1/3", 0.9286], ["H", "1c", "2/3", "1/3", 0.3191], ["H", "1c", "2/3", "1/3", 0.8343], ["Br", "1a", 0, 0, 0.663], ["Cl", "1b", "1/3", "2/3", 0.1616]], "relaxed_in": "r²SCAN+U+rVV10 (U = 1.7 eV on Mn)", "starting_structure": "a calculated one from the Open Quantum Materials Database"}, "values": {"magnetic_order": "antiferromagnetic", "kind_of_order_is_decided_in_this_method": true, "net_moment_μB_per_formula_unit": 0.0, "site_moments_μB": {"Mn1": [4.26, -4.26], "Mn2": [4.24, -4.24]}, "list_of_orders": [{"order": "the ground state's order (spins opposed in 2/3 of the Mn1–Mn1 pairs at 3.55 Å, 2/3 of the Mn1–Mn2 pairs at 5.40 Å and 1/3 of the Mn1–Mn1 pairs at 6.15 Å)", "energy_meV_per_magnetic_atom": -4.2}, {"order": "spins opposed in 2/3 of the Mn1–Mn1 pairs at 3.55 Å, 1/3 of the Mn1–Mn2 pairs at 5.40 Å and 1/3 of the Mn1–Mn1 pairs at 6.15 Å", "energy_meV_per_magnetic_atom": -3.9}, {"order": "spins opposed in 2/3 of the Mn1–Mn1 pairs at 3.55 Å, 2/3 of the Mn1–Mn2 pairs at 5.40 Å and 2/3 of the Mn1–Mn1 pairs at 6.15 Å", "energy_meV_per_magnetic_atom": -3.6}, {"order": "parallel spins", "energy_meV_per_magnetic_atom": 0}]}, "ground_state": {"method": "r²SCAN+U+rVV10", "program": "dft", "energy_above_hull_meV_per_atom": 23}, "notes_on_the_results": {"notes": ["By their coarse meshes of k-points, the list's energies can be several meV off.", "Spins are opposed in 2/3 of the Mn1–Mn1 pairs at 3.54 Å and in 2/3 of the Mn2–Mn2 pairs at 3.54 Å.", "This is the lowest state found from 12 collinear starts. The list's distances and energies, per Mn, are from rougher runs with fewer k-points, on the structure relaxed from parallel spins. With the two compared states relaxed and with the full k-points, this state lies 4.6 meV per Mn below parallel spins. In rougher runs, whose k-points may differ, another magnetic order lies only 1.9 meV per Mn above the one that is given, and has a gap in r²SCAN+U+rVV10 that is about 0.6 eV narrower. The list leaves out further states, from −3.3 up."]}}